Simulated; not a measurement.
{"material": "amorphous Ge₂₂Se₄₈Te₃₀", "family": "infrared chalcogenide glasses", "design": {"base": "Se", "second": "Te", "second_percent": 30, "third": "Ge", "third_percent": 22, "fourth": null, "fourth_percent": 0}, "nominal_atomic_percent": {"Ge": 22.0, "Se": 48.0, "Te": 30.0}, "method": "One cell of this glass, which learned potentials quenched from the melt and DFT then relaxed. One cell's values scatter about the glass's. The melts were cooled under a load, which was chosen to bring six trial glasses near their measured densities. So fast a quench leaves more disorder than a real glass has, and the composition may really crystallise or unmix. VASP then calculated the cells in r²SCAN+rVV10 at one k-point, without spin. A cell counts as relaxed if no force is over 0.15 eV/Å. A learned potential proposes how the ions follow a strain or a field, and directions in which it slides are pinned. That can leave one cell's modulus a fifth too high. The moduli are Voigt's averages, an upper bound. Neighbours are counted within 0.4 Å of the sum of their covalent radii but not across four-membered rings, and their means are over the atoms. The mean bond length averages each kind of bond's median. The formation energy is from the elements' crystals and molecules, whose runs had their own cutoff and k-meshes, with no correction. The electrons' responses are plain r²SCAN's. The spectrum is of independent electrons on a finer mesh, with the empty bands raised by HSE06's shift. Tauc's line is fitted where α is 100,000 to 400,000 per cm. The index is at 1550 nm, from that spectrum alone. The index leaves out the defects' absorption, below the Tauc gap or under 0.25 eV in r²SCAN. A nearly gapless cell's index can be a fifth from the others'.", "check_against_measurements": {"summary": "Against measurements on chalcogenide films and glasses, this method's mean error, and its root-mean-square error in a change, were: density 3% low and 4% (32 cases, and 1 with no value); Young's modulus 14% low and 20% (32 cases); index 7% high and 11% (18 cases); dielectric constant κ 4% high and 24% (8 cases, and 2 with no value); Tauc gap 22% low and 29% (27 cases). Over amorphous materials of all sorts, they were 1% high and 2% for 50 bond lengths, and 1% high and 13% for 53 coordination numbers. Between like materials the Tauc gap did no better than predicting no change. There were too few cases to judge dielectric constant κ. No formation energy or thermal conductivity was compared.", "properties": {"density": {"bar": "met", "least_change_taken_as_resolved": "10%"}, "Young's modulus": {"bar": "missed, with an error in a change of 20%, against a bar of 13% and 44% for predicting no change", "least_change_taken_as_resolved": "22%"}, "refractive index": {"bar": "missed, with an error in a change of 11%, against a bar of 3.5% and 22% for predicting no change", "least_change_taken_as_resolved": "13%"}, "mean bond length": {"bar": "missed, with an error in a change of 2.7% among films, against a bar of 2% and 22% for predicting no change", "least_change_taken_as_resolved": "4%"}, "mean coordination number": {"bar": "missed, with an error in a change of 13% (15% among films), against a bar of 10% and 69% for predicting no change", "least_change_taken_as_resolved": "17%"}}, "failed": {"Tauc gap, between like materials": "an error in a change of 29%, against a bar of 9% and 24% for predicting no change"}}, "atoms_in_the_cell": {"Ge": 22, "Se": 48, "Te": 30}, "density_g_per_cm3": 4.597, "youngs_modulus_gpa": 14.481, "mean_coordination": 2.48, "mean_bond_length_angstrom": 2.488, "formation_energy_ev_per_atom": -0.08, "refractive_index": 3.013, "tauc_gap_ev": 1.102, "bulk_modulus_gpa": 11.711, "shear_modulus_gpa": 5.596, "hse06_gap_between_levels_at_gamma_ev": 0.58, "failures": ["It gave no response to a field. Its ε∞ was very uneven or far too large, as a level in the gap can make it, and is left out."], "structure_from_the_learned_potential": {"cubic_cell_side_angstrom": 14.806, "positions_angstrom": {"Ge": [[8.31, 2.525, 6.653], [0.475, 8.942, 6.698], [12.906, 14.166, 4.138], [2.735, 11.72, 13.794], [14.086, 12.048, 5.853], [5.118, 11.294, 10.993], [10.825, 11.968, 9.899], [14.2, 7.585, 9.847], [12.886, 9.037, 4.026], [10.853, 0.481, 2.201], [8.764, 13.942, 8.545], [13.306, 10.698, 11.253], [0.258, 3.778, 1.958], [9.106, 3.624, 3.013], [3.282, 5.025, 14.785], [13.366, 1.052, 14.421], [6.685, 7.619, 7.28], [6.204, 14.468, 6.07], [12.064, 6.028, 2.496], [5.835, 13.101, 13.858], [14.549, 13.368, 13.239], [4.134, 9.269, 8.102]], "Se": [[7.57, 14.463, 14.752], [8.731, 1.28, 2.783], [13.72, 4.785, 3.646], [1.416, 2.01, 3.045], [4.058, 2.818, 0.39], [12.128, 10.696, 5.509], [12.695, 1.542, 3.273], [14.06, 3.288, 14.658], [6.496, 5.79, 5.847], [12.502, 9.65, 1.765], [3.387, 1.276, 8.812], [13.281, 8.215, 7.758], [1.038, 5.86, 9.702], [2.354, 7.786, 7.476], [13.164, 12.502, 9.712], [0.007, 14.266, 0.608], [0.443, 9.39, 10.977], [1.669, 12.851, 11.999], [11.295, 7.287, 4.382], [6.433, 14.23, 8.437], [11.043, 0.561, 14.659], [5.304, 13.598, 11.595], [4.814, 6.826, 0.52], [8.073, 13.389, 5.057], [8.811, 6.753, 13.837], [3.848, 13.381, 0.322], [1.006, 11.2, 7.157], [12.284, 6.891, 11.067], [11.11, 9.842, 10.958], [13.416, 5.337, 12.405], [9.809, 0.693, 7.044], [4.228, 10.074, 12.901], [0.073, 12.872, 3.773], [8.929, 7.934, 8.129], [0.358, 8.5, 4.357], [6.33, 1.984, 5.473], [10.615, 4.535, 1.363], [13.201, 11.456, 13.516], [3.428, 11.187, 9.33], [13.594, 0.428, 12.129], [2.89, 5.052, 12.443], [13.05, 7.533, 0.885], [9.67, 11.84, 7.833], [1.425, 5.709, 1.271], [5.225, 7.417, 9.182], [7.138, 10.526, 10.171], [0.934, 4.685, 6.245], [11.092, 13.082, 3.042]], "Te": [[9.455, 13.837, 11.049], [7.735, 8.78, 12.128], [8.795, 9.968, 3.78], [14.323, 3.882, 10.201], [7.784, 3.822, 8.84], [6.834, 5.168, 12.92], [12.921, 14.151, 6.738], [3.889, 7.722, 2.763], [4.628, 3.284, 11.866], [8.58, 6.772, 10.361], [3.956, 13.592, 5.297], [6.835, 4.605, 2.252], [5.799, 9.826, 6.219], [8.152, 2.792, 13.408], [1.212, 10.438, 0.642], [10.717, 3.826, 12.722], [6.938, 11.938, 3.265], [10.524, 4.361, 8.724], [3.436, 4.352, 6.054], [11.2, 2.354, 10.457], [4.136, 3.849, 8.706], [6.942, 10.806, 14.546], [3.807, 2.957, 2.95], [2.178, 0.761, 6.692], [9.205, 12.478, 14.641], [8.745, 8.383, 1.249], [7.502, 7.008, 3.518], [10.037, 4.039, 5.389], [3.535, 10.331, 2.232], [14.606, 2.705, 7.369]]}}, "structure_relaxed_by_dft": {"cubic_cell_side_angstrom": 14.932, "positions_angstrom": {"Ge": [[8.273, 2.501, 6.764], [0.589, 9.148, 6.548], [12.93, 14.347, 3.954], [2.731, 11.903, 13.77], [14.317, 12.286, 5.67], [5.092, 11.344, 10.937], [11.075, 12.014, 9.814], [14.568, 7.705, 9.728], [12.971, 9.212, 4.091], [10.821, 0.477, 1.946], [8.819, 13.987, 8.702], [13.529, 10.8, 11.219], [0.201, 3.865, 1.941], [9.122, 3.643, 3.124], [3.282, 5.402, 0.136], [13.463, 1.168, 14.445], [6.833, 7.752, 7.457], [6.436, 14.522, 6.136], [12.178, 6.144, 2.735], [6.035, 13.037, 13.898], [14.678, 13.628, 13.154], [4.239, 9.376, 8.092]], "Se": [[7.893, 14.074, 14.72], [8.699, 1.423, 2.334], [13.826, 4.755, 3.736], [1.415, 2.042, 2.825], [4.124, 3.183, 0.325], [12.327, 10.944, 5.556], [12.635, 1.574, 3.04], [13.988, 3.464, 14.809], [6.471, 5.941, 5.981], [12.573, 9.759, 1.821], [2.521, 14.864, 8.614], [13.572, 8.591, 7.789], [1.469, 6.156, 9.434], [2.466, 7.906, 7.236], [13.432, 12.539, 9.592], [0.083, 14.529, 0.401], [0.459, 9.324, 11.249], [1.666, 13.005, 11.939], [11.483, 7.416, 4.613], [6.464, 14.205, 8.51], [11.21, 0.404, 14.547], [5.42, 13.586, 11.65], [4.841, 7.067, 0.913], [8.456, 13.724, 5.165], [9.235, 7.32, 14.057], [3.988, 13.47, 0.128], [1.248, 11.409, 6.795], [12.659, 6.539, 10.522], [11.409, 9.834, 10.764], [13.754, 5.458, 12.256], [9.831, 0.749, 7.323], [4.052, 10.122, 12.791], [14.886, 13.047, 3.49], [9.053, 8.014, 8.326], [0.302, 8.548, 4.275], [6.317, 1.907, 5.542], [10.536, 4.887, 1.589], [13.267, 11.731, 13.409], [3.363, 11.247, 9.319], [13.766, 0.643, 12.106], [2.961, 5.866, 12.745], [13.235, 7.613, 1.116], [9.832, 11.999, 7.802], [1.342, 5.876, 1.419], [5.231, 7.515, 9.245], [7.111, 10.554, 10.116], [0.435, 4.009, 6.793], [11.069, 13.242, 2.955]], "Te": [[9.68, 13.752, 11.15], [8.162, 9.175, 12.182], [8.844, 9.923, 4.429], [0.643, 4.141, 10.895], [7.561, 3.792, 8.894], [7.004, 5.767, 13.233], [13.183, 14.44, 6.557], [3.672, 8.048, 2.976], [4.766, 4.267, 11.917], [8.466, 6.869, 10.599], [4.421, 13.222, 5.165], [6.838, 4.685, 2.462], [6.049, 9.973, 6.31], [8.173, 3.314, 13.775], [1.175, 10.757, 0.554], [10.709, 3.979, 13.022], [7.469, 12.089, 3.459], [10.227, 4.462, 8.975], [3.091, 3.594, 6.796], [11.044, 2.523, 10.725], [3.434, 2.47, 9.164], [6.444, 10.469, 14.534], [3.783, 3.099, 2.871], [2.325, 14.818, 6.157], [8.908, 11.331, 0.482], [9.071, 8.549, 1.452], [7.438, 7.075, 3.777], [10.103, 3.9, 5.496], [3.426, 10.622, 2.234], [14.36, 2.768, 8.656]]}}, "run_times": ["melt and quench on a learned NEP in LAMMPS, and an anneal on PET-MAD-S 1.6, 6 runs (100 atoms): 1,278 to 1,333 s each on 4 vCPUs (AMD EPYC).", "r²SCAN+rVV10 relaxation in VASP, 6 runs (100 atoms): 1,021 to 2,542 s each on 16 vCPUs (AMD EPYC, Intel Xeon).", "r²SCAN response to a field in VASP, 2 runs (100 atoms): 1,997 to 6,376 s each on 16 vCPUs (AMD EPYC, Intel Xeon).", "r²SCAN+rVV10 force constants in VASP, 2 runs (100 atoms): 557 to 619 s each on 16 vCPUs (AMD EPYC, Intel Xeon).", "r²SCAN+rVV10 elastic constants in VASP, 6 runs (100 atoms): 900 to 2,164 s each on 16 vCPUs (AMD EPYC, Intel Xeon).", "HSE06 levels in VASP, 4 runs (100 atoms): 183 to 394 s each on 16 vCPUs (AMD EPYC).", "r²SCAN optical spectrum in VASP, 4 runs (100 atoms): 568 to 942 s each on 16 vCPUs (AMD EPYC).", "r²SCAN response to a field in VASP, with no result, 2 runs: 109 to 147 s each on 16 vCPUs (AMD EPYC)."]}